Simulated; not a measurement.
{"material": "amorphous Ti₀.₈Nb₀.₂O₂.₁ on GaN", "family": "amorphous insulators on GaN and silicon carbide", "design": {"channel": "GaN", "host": "Ti", "guest": "Nb", "share": 0.2, "nitrogen": 0}, "what": "one cell of amorphous Ti₀.₈Nb₀.₂O₂.₁", "formula": "Nb6Ti24O63", "method": "Quenched from the melt with the learned potential PET-MAD, which also gave the vibrations, and relaxed with its cell in r²SCAN (our DFT code). The gap with vibrations is from one snapshot, so its difference from the gap at rest is noisy. A gap is at Γ. It passes over one filled level for every 20 anions, and up to as many empty ones that are spread over fewer than ten atoms. The optical permittivity is from r²SCAN in VASP.", "check_against_measurements": {"summary": "Barriers for holes were compared with 18 photoemission values from three groups, mostly of simple oxides on GaN. A change of insulator within one group's values was 0.63 eV off, against 1.03 eV for predicting no change, but among the metal oxides alone it was hardly better than predicting no change. Barriers for electrons failed the same check (1.6 eV off, no better than no change), and oxynitrides, the interface's own dipole and the other properties are unchecked.", "properties": {"barrier for holes": {"bar": "missed, with an error in a change of 0.63 eV, where 0.5 was allowed and predicting no change gives 1.03", "least_change_taken_as_resolved": "0.65 eV"}}, "failed": {"barrier for electrons": "an error in a change of 1.63 eV, against a bar of 0.50 and 1.60 for predicting no change"}}, "known_limit": "Against 12 measured cases on GaN and SiC, ten of this method's conduction edges were within about 0.8 eV, as often high as low. MgO's was about 3 eV too low, and that of an oxide of Al and Ti 1.5 eV too high. So a change in the barrier for electrons between insulators was no better than predicting none.", "caveats": ["By our own rule, a cell is partly crystallised if its cations' strongest Bragg peak is over half a perfect crystal's. Glassy ones have 0.15 to 0.4 of it, and some lie between.", "The hybrid's gaps of these glasses can miss those of real films by about 2 eV either way. Silica's is 9.9 eV against a measured 8.9 (Afanas'ev and Stesmans, 2000), and MgO's barriers on GaN are 2.3 eV for holes and 0.1 for electrons, against a measured 1.2 and 2.8 (Supardan and colleagues, 2019)."], "quench_ps": 13.8, "partly_crystallised": false, "density_g_cm3": 3.31, "optical_permittivity_zz": 4.252, "gap_ev": {"r2scan": 3.576, "hse06": 4.702, "dielectric_dependent_pbe0": 5.325, "dielectric_dependent_pbe0_with_vibrations": 5.17}, "cations": {"Nb": {"anions_around": 5.5, "median_bond_angstrom": 1.959}, "Ti": {"anions_around": 4.917, "median_bond_angstrom": 1.873}}, "largest_force_left_ev_angstrom": 0.045, "structure_from_learned_potential": {"lattice_angstrom": [[11.034, 0.0, 0.0], [0.0, 11.034, 0.0], [0.0, 0.0, 11.034]], "sites_fractional": [["O", 0.7346, 0.3149, 0.801], ["O", 0.5861, 0.012, 0.3819], ["O", 0.0675, 0.1404, 0.0269], ["Ti", 0.0821, 0.3018, 0.0104], ["Ti", 0.0401, 0.0568, 0.8877], ["Ti", 0.1251, 0.9417, 0.3334], ["O", 0.4449, 0.3759, 0.5263], ["O", 0.8737, 0.5331, 0.8622], ["Ti", 0.4295, 0.489, 0.1984], ["O", 0.7749, 0.6912, 0.7178], ["O", 0.2394, 0.0669, 0.385], ["Ti", 0.5081, 0.0944, 0.6668], ["Ti", 0.7109, 0.1531, 0.3969], ["Ti", 0.2943, 0.6562, 0.0576], ["O", 0.0547, 0.9036, 0.935], ["O", 0.1829, 0.2649, 0.5805], ["O", 0.2097, 0.5357, 0.4384], ["Ti", 0.0325, 0.8273, 0.08], ["O", 0.411, 0.0987, 0.5345], ["O", 0.2903, 0.4025, 0.7183], ["Nb", 0.1181, 0.4735, 0.2926], ["O", 0.335, 0.8109, 0.573], ["O", 0.8075, 0.9936, 0.364], ["O", 0.0066, 0.578, 0.2706], ["O", 0.2563, 0.2755, 0.9398], ["O", 0.4117, 0.9272, 0.2868], ["O", 0.511, 0.437, 0.8307], ["Nb", 0.3933, 0.5445, 0.7734], ["O", 0.9788, 0.8991, 0.2256], ["O", 0.3793, 0.1294, 0.1915], ["O", 0.1893, 0.7936, 0.371], ["O", 0.2933, 0.5912, 0.903], ["O", 0.4235, 0.6977, 0.3672], ["O", 0.0708, 0.3459, 0.8324], ["O", 0.5538, 0.4799, 0.3046], ["Ti", 0.5879, 0.4138, 0.4457], ["Ti", 0.8767, 0.9111, 0.4934], ["Nb", 0.8048, 0.6883, 0.8911], ["O", 0.4907, 0.6841, 0.761], ["O", 0.4955, 0.9411, 0.7232], ["O", 0.4008, 0.3548, 0.1249], ["Ti", 0.4813, 0.8024, 0.6429], ["O", 0.5486, 0.2304, 0.3638], ["Ti", 0.8952, 0.3473, 0.5087], ["Ti", 0.5558, 0.7598, 0.0737], ["O", 0.8862, 0.1036, 0.8362], ["O", 0.4698, 0.6024, 0.0855], ["O", 0.6407, 0.546, 0.5296], ["O", 0.5469, 0.2247, 0.9914], ["O", 0.8878, 0.5038, 0.5605], ["O", 0.0259, 0.348, 0.4002], ["Ti", 0.2032, 0.2658, 0.7732], ["Nb", 0.8021, 0.1438, 0.6798], ["O", 0.3414, 0.5787, 0.6056], ["O", 0.7412, 0.3407, 0.4394], ["O", 0.6604, 0.6752, 0.9704], ["O", 0.597, 0.918, 0.0155], ["O", 0.9128, 0.2902, 0.6732], ["O", 0.5872, 0.8056, 0.5149], ["O", 0.6561, 0.1016, 0.8082], ["O", 0.1452, 0.7103, 0.074], ["Nb", 0.7255, 0.0007, 0.9407], ["O", 0.2699, 0.5543, 0.1997], ["O", 0.4438, 0.2101, 0.7624], ["Ti", 0.1519, 0.212, 0.4192], ["O", 0.2613, 0.3173, 0.3704], ["O", 0.1848, 0.9379, 0.1586], ["O", 0.9072, 0.7335, 0.0202], ["O", 0.1167, 0.37, 0.1518], ["O", 0.6153, 0.7744, 0.2235], ["O", 0.857, 0.1685, 0.5064], ["Ti", 0.3374, 0.9657, 0.1244], ["O", 0.0335, 0.1181, 0.3037], ["Ti", 0.7796, 0.6293, 0.5671], ["O", 0.0329, 0.939, 0.4757], ["Ti", 0.29, 0.4114, 0.5413], ["O", 0.8429, 0.7523, 0.4777], ["O", 0.8261, 0.9795, 0.6379], ["O", 0.3844, 0.805, 0.0644], ["O", 0.1488, 0.1076, 0.7766], ["Ti", 0.3861, 0.2079, 0.0372], ["Ti", 0.8907, 0.3725, 0.839], ["Ti", 0.895, 0.0618, 0.2329], ["Ti", 0.5327, 0.8279, 0.3568], ["O", 0.829, 0.0322, 0.0703], ["Nb", 0.4363, 0.0988, 0.364], ["O", 0.7831, 0.1863, 0.2572], ["O", 0.348, 0.0511, 0.986], ["O", 0.7889, 0.871, 0.8661], ["O", 0.6472, 0.1594, 0.5903], ["Ti", 0.2894, 0.6964, 0.4595], ["O", 0.9166, 0.3304, 0.9926], ["Ti", 0.5755, 0.281, 0.8435]]}, "structure_after_r2scan": {"lattice_angstrom": [[11.233, -0.384, -0.077], [-0.384, 11.233, -0.007], [-0.077, -0.007, 10.805]], "sites_fractional": [["O", 0.7251, 0.3507, 0.8225], ["O", 0.5892, 0.0178, 0.3617], ["O", 0.067, 0.1409, 0.027], ["Ti", 0.0791, 0.3006, 0.0032], ["Ti", 0.0477, 0.051, 0.8872], ["Ti", 0.1338, 0.9415, 0.3393], ["O", 0.4411, 0.3799, 0.5074], ["O", 0.8895, 0.5386, 0.8859], ["Ti", 0.4161, 0.4907, 0.1998], ["O", 0.7687, 0.6635, 0.7286], ["O", 0.2436, 0.0799, 0.3887], ["Ti", 0.5274, 0.0979, 0.6739], ["Ti", 0.7156, 0.1485, 0.3888], ["Ti", 0.2872, 0.6609, 0.0612], ["O", 0.0641, 0.9015, 0.9364], ["O", 0.179, 0.2739, 0.5763], ["O", 0.2031, 0.5388, 0.4438], ["Ti", 0.0393, 0.8281, 0.0854], ["O", 0.4275, 0.0886, 0.5369], ["O", 0.3017, 0.4028, 0.7174], ["Nb", 0.1086, 0.4745, 0.2931], ["O", 0.3214, 0.8072, 0.5872], ["O", 0.8095, 0.9831, 0.3603], ["O", 0.0049, 0.5764, 0.2724], ["O", 0.2503, 0.2768, 0.932], ["O", 0.4025, 0.9297, 0.2946], ["O", 0.5038, 0.469, 0.8469], ["Nb", 0.3862, 0.559, 0.7793], ["O", 0.9875, 0.8988, 0.2344], ["O", 0.3837, 0.1275, 0.1888], ["O", 0.1904, 0.7969, 0.3729], ["O", 0.2783, 0.5961, 0.9021], ["O", 0.4152, 0.7043, 0.3699], ["O", 0.0698, 0.3586, 0.8266], ["O", 0.551, 0.4779, 0.2946], ["Ti", 0.5882, 0.403, 0.4315], ["Ti", 0.8832, 0.8917, 0.4785], ["Nb", 0.8046, 0.6783, 0.9045], ["O", 0.4817, 0.7031, 0.7738], ["O", 0.4813, 0.9544, 0.7409], ["O", 0.3798, 0.357, 0.1276], ["Ti", 0.4683, 0.8193, 0.6538], ["O", 0.557, 0.2291, 0.3612], ["Ti", 0.8924, 0.339, 0.5115], ["Ti", 0.5541, 0.7576, 0.0707], ["O", 0.8956, 0.0777, 0.8312], ["O", 0.4558, 0.6048, 0.0843], ["O", 0.6498, 0.5291, 0.5254], ["O", 0.5276, 0.2408, 0.9883], ["O", 0.892, 0.4892, 0.5835], ["O", 0.0208, 0.35, 0.4015], ["Ti", 0.1903, 0.2783, 0.7637], ["Nb", 0.8138, 0.1158, 0.6716], ["O", 0.3496, 0.5804, 0.6033], ["O", 0.7447, 0.3319, 0.4363], ["O", 0.6627, 0.6654, 0.9873], ["O", 0.6038, 0.9088, 0.0039], ["O", 0.8933, 0.2779, 0.6847], ["O", 0.5713, 0.8306, 0.5228], ["O", 0.6798, 0.0886, 0.7999], ["O", 0.1442, 0.7135, 0.0803], ["Nb", 0.7403, 0.9842, 0.9321], ["O", 0.2634, 0.5573, 0.2033], ["O", 0.4845, 0.2353, 0.7393], ["Ti", 0.1507, 0.2148, 0.4111], ["O", 0.2507, 0.332, 0.3615], ["O", 0.1897, 0.9415, 0.1609], ["O", 0.9062, 0.7393, 0.0333], ["O", 0.1049, 0.3775, 0.1444], ["O", 0.6055, 0.7825, 0.2253], ["O", 0.8661, 0.1645, 0.4987], ["Ti", 0.3393, 0.9662, 0.1179], ["O", 0.0388, 0.1226, 0.3025], ["Ti", 0.788, 0.6073, 0.5759], ["O", 0.0388, 0.9352, 0.4774], ["Ti", 0.2939, 0.4187, 0.5364], ["O", 0.8431, 0.7336, 0.4803], ["O", 0.8385, 0.9595, 0.6223], ["O", 0.3854, 0.8077, 0.0654], ["O", 0.1427, 0.1172, 0.77], ["Ti", 0.3746, 0.2122, 0.0342], ["Ti", 0.889, 0.3823, 0.8393], ["Ti", 0.9006, 0.0545, 0.2326], ["Ti", 0.5251, 0.8379, 0.3587], ["O", 0.8401, 0.0147, 0.0691], ["Nb", 0.4392, 0.0969, 0.3639], ["O", 0.7945, 0.1749, 0.2492], ["O", 0.3373, 0.0541, 0.9792], ["O", 0.7919, 0.853, 0.8606], ["O", 0.6633, 0.1311, 0.5782], ["Ti", 0.2834, 0.6986, 0.4618], ["O", 0.9145, 0.3131, 0.9828], ["Ti", 0.5705, 0.3252, 0.8519]]}, "run_times": ["r²SCAN and HSE06 on the channel's crystal in our DFT code (4 atoms): 11 s on 16 vCPUs (Intel Xeon).", "melt, quench and vibrations of the glass with PET-MAD, 6 runs (93 atoms): 1,350 to 1,424 s each on 4 vCPUs (AMD EPYC).", "r²SCAN relaxation of the glass in our DFT code, 6 runs (93 atoms): 85 to 488 s each on 16 vCPUs (AMD EPYC, Intel Xeon).", "levels of the glass in our DFT code, once with HSE06 and twice with dielectric-dependent PBE0, 6 runs (93 atoms): 209 to 400 s each on 16 vCPUs (AMD EPYC, Intel Xeon).", "melt and quench of the insulator on the channel with PET-MAD, 10 runs (270 atoms): 705 to 1,493 s each on 16 vCPUs (AMD EPYC, Intel Xeon).", "r²SCAN relaxation of the stack in our DFT code, 10 runs (360 atoms): 375 to 621 s each on 16 vCPUs (AMD EPYC, Intel Xeon)."]}